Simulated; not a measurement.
{"formula": "Sr3LaMn2Ti2O12", "space_group": "R-3m", "property": "refractive index and optical absorption", "method": {"name": "r²SCAN+U by independent particles, moved to HSE06's gap, without excitons, local fields, phonons or spin–orbit coupling", "program": "dft", "known_error": "We have no test on magnets, and in our tests on 54 other crystals with direct gaps over 1.2 eV, it missed the refractive index measured below the gap by 3% on average."}, "notes": ["In a magnet one shift for all transitions is crude, and those within an ion's own shell, which colour many such crystals, are missing. Its magnetic order, with its orbitals, has less symmetry than the given structure, and so adds to any difference between polarisations. Domains, or warmth, would average that part out. r²SCAN+U misplaces the f levels of La, so the transitions from or to them are unreliable.", "The onsets share the error of HSE06's gap. In our tests on 44 magnetic insulators of 3d metals, HSE06 missed the measured gap, mostly an edge of absorption, by 0.7 eV on average, and was usually too wide.", "The remaining notes are on the crystal's structure and ground state.", "In our tests on oxides, the gap in r²SCAN with a U missed measured ones by 0.5 eV on average, and was about as often too wide as too narrow.", "r²SCAN+U can choose the wrong magnetic order, or give one to a crystal that really has none."], "caution": "Some of these results are doubtful; see the notes after them.", "values": {"refractive_index_at_long_wavelengths": 2.49, "electronic_permittivity": 6.27, "refractive_index_at_589_nm": 3.07, "refractive_index_at_589_nm_by_polarisation": {"across c": 2.91, "along c": 2.83}, "birefringence_at_long_wavelengths": 0.492, "birefringence_at_589_nm": 1.805, "abbe_number": null, "onset_of_direct_absorption_at_1_per_μm_eV": 1.97, "onset_above_band_gap_eV": 0.04, "onset_of_direct_absorption_at_10_per_μm_eV": 2.0, "direct_absorption_at_589_nm_per_μm": 33, "efficiency_of_an_ideal_solar_cell_0.5_μm_thick_by_direct_absorption_percent": 17.0}, "structure": {"cell": {"a": 5.497, "c": 26.894}, "sites": [["Sr", "3a", 0, 0, 0], ["Sr", "6c", 0, 0, 0.2489], ["La", "3b", 0, 0, 0.5], ["Mn", "6c", 0, 0, 0.1254], ["Ti", "6c", 0, 0, 0.3753], ["O", "9d", 0.5, 0, 0.5], ["O", "9e", 0.5, 0, 0], ["O", "18h", 0.1646, 0.8354, 0.5817]], "relaxed_in": "r²SCAN+U (U = 1.7 eV on Mn and 1.4 eV on Ti)", "starting_structure": "a calculated one from the Alexandria database"}, "ground_state": {"method": "r²SCAN+U", "program": "dft", "energy_above_hull_meV_per_atom": 16, "magnetic_order": "antiferromagnetic"}, "notes_on_the_results": {"notes": ["Every transition is moved up by 0.65 eV, which makes the least direct gap 1.97 eV, as in HSE06. The band gap in HSE06 is 1.93 eV, and without phonons nothing is absorbed between the two.", "The transition across r²SCAN+U's least direct gap is forbidden or nearly so: its Kane energy 2|p|²/m is under 0.01 eV. The first transition at that point whose mean Kane energy is 1 eV or more lies 0.11 eV higher. But absorption is strong just above that gap, so the transition across the least direct gap doesn't describe the edge.", "Some polarisation reaches 1 per μm at 1.97 eV, but from 2.52 to 2.81 eV none does, and only at 2.83 eV do they all. In between, the strongest absorption falls back to 0.02 per μm, at 2.58 eV.", "Up to 9 eV, the mean ε₂, smoothed, has peaks of 10 at 2.1 eV and 7.5 at 5.5 eV.", "Light of 589 nm lies above the direct gap, so the index there is the real part of a complex one, which we haven't tested and which can change fast with the wavelength. The mean index doesn't rise from 656 nm to 486, where it is 3.21 and 1.69, so it has no Abbe number.", "The mean indices, the absorption, its onsets and the efficiency are from n and k averaged over the three principal polarisations, whose permittivities are the eigenvalues of the complex tensor. The electronic permittivity is the mean of those eigenvalues in the static limit, and so needn't be the mean index squared. At 589 nm the three polarisations have indices of 2.47, 2.47 and 4.27, and coefficients 4πk/λ of 0.47, 0.47 and 98 per μm. The calculated state has less symmetry than the space group, so the principal polarisations aren't those that the space group singles out, and this spectrum is that of one domain. A figure across c is from ε averaged over that plane. The onsets that are given for single polarisations are for linear ones, which needn't be these. Where the polarisations differ much, a real film or powder can be far from their mean, depending on its grains' size and orientation. Strong transitions at lower photon energies push at least one polarisation's ε₁ near or below zero there. Local fields and those transitions' lifetimes would move and weaken that resonance, so the values at this wavelength are only rough.", "Sunlight (AM1.5G) offers 16.3 mA/cm² above the band gap of 1.93 eV, of which a film 500 nm thick on a mirror, with no reflection at its front, absorbs 11.4. With only the radiative loss of a perfect absorber with that gap, a film's efficiency would be 17.0%.", "At photon energies where a polarisation has a negative ε₁ and an ε₂ under 0.05, it reflects light and hardly absorbs it, so its k counts as zero in the absorption, the onsets and the efficiency. That holds for a uniform film, and for these smeared lines, which have no far tails. Lines with tails could absorb much of that light, and so could a film of very fine grains, unless all three ε₁ are negative. Counting that k would raise the efficiency from 17.0 to 20.2%. Part of the solar current comes from photon energies at which a polarisation has a negative ε₁, and a flat face would reflect over 90% of its light. Leaving those k out would lower the efficiency from 17.0 to 15.3%.", "The order of its spins splits polarisations that the given structure makes alike, so the spread of the onsets is unsure, and the birefringence may owe something to that order.", "The remaining notes are on the crystal's structure and ground state.", "Another structure of this formula, one from the Materials Project in space group P1, lies 5 meV per atom below the crystal.", "In its magnetic order, a distortion strains the crystal by up to 1.5% and shifts atoms by up to 0.10 Å, which is averaged out in the structure that is given."]}, "run_times": {"this_property": ["HSE06 single point with band energies (40 atoms, 16 k-points, bands at 6 k-points, spin-polarised): 2.4 min on 16 vCPUs (AMD EPYC).", "r²SCAN+U single point with independent-particle optics, 2 runs (40 atoms, 105 k-points, spin-polarised): 63 s (1 k-point for the optics, 144 empty bands) and 60 min (201 empty bands) on 16 vCPUs (AMD EPYC).", "Together these used 17 vCPU-hours."]}}